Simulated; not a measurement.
{"formula": "RbCoF3", "space_group": "Pm-3m", "property": "relaxed structure and ground state", "method": {"name": "PBE+D3", "program": "dft", "in_general": "The crystal is relaxed with density functional theory in a plane-wave PAW code, using PBE+D3, with spin. That is PBE, a GGA functional, with the D3(BJ) correction for dispersion forces. DFT starts from a learned potential's guess (PET-MAD or PET-OMat) where that lies near the starting structure, and from the starting structure too where the guess goes far. A few collinear magnetic orders are tried wherever a moment survives, and the relaxation keeps the starting symmetry unless such an order lowers it. All this is at 0 K, for perfectly ordered crystals, without zero-point energy, spin–orbit coupling or a Hubbard U."}, "values": {"volume_Å3_per_atom": 14.24, "density_g_per_cm3": 4.7, "formation_energy_eV_per_atom": -2.204, "band_gap_eV": 0.71, "least_direct_gap_eV": 0.71, "magnetic_order": "antiferromagnetic", "net_spin_moment_μB_per_formula_unit": 0.0, "largest_atomic_spin_moment_μB": 2.5}, "structure": {"cell": {"a": 4.145}, "sites": [["Rb", "1a", 0, 0, 0], ["Co", "1b", 0.5, 0.5, 0.5], ["F", "3c", 0, 0.5, 0.5]], "relaxed_in": "PBE+D3", "starting_structure": "a calculated one from the Materials Cloud three-dimensional crystals database, as copied in the data set Massive Atomic Diversity", "before_relaxation": {"space_group": "Pm-3m", "cell": {"a": 4.081}, "sites": [["Rb", "1a", 0, 0, 0], ["Co", "1b", 0.5, 0.5, 0.5], ["F", "3c", 0, 0.5, 0.5]]}}, "notes_on_the_results": {"notes": ["Relaxed RbCoF₃: space group Pm-3m, 5 atoms in the primitive cell, 14.24 Å³ per atom, 4.70 g/cm³", "Neighbours: Rb has 12 F at 2.93 Å [RbF₁₂ cuboctahedron]. Co has 6 F at 2.07 Å [CoF₆ octahedron]. F has 2 Co at 2.07 Å (180° apart) and 4 Rb at 2.93 Å. The shortest Rb–Co distance is 3.59 Å.", "Formation energy: −2.204 eV per atom, from bcc Rb (space group Im-3m), ferromagnetic hcp Co (space group P6_3/mmc) and F₂ molecules.", "Magnetism: antiferromagnetic, with no net moment. Spins are opposed in all of the Co–Co pairs at 4.14 Å and in none at 5.86 Å. The spins form alternating (111) layers, 2.4 Å apart. The pairs that F bridges at over 140° are Co–F–Co at 4.14 Å (180°), all opposed. The moments within atomic spheres, whose radii are about 0.4 of each atom's shortest bond and so grow with it, are Co ±2.50 μB.", "This is the lowest state found from 21 collinear starts. On one structure close to the final one, rougher runs with fewer k-points give the states these energies in meV per Co, by the share of Co–Co pairs that are opposed: this order (all at 4.14 Å), −185; 2/3 at 4.14 Å, −152; 1/3 at 4.14 Å, −113; parallel, 0. With each relaxed and with the full k-points, this state lies 87 meV per Co below parallel spins. In the list, the state at 0 is a metal.", "The starting symmetry leaves electrons in a partly filled degenerate level, so strains that split it were tried too, and led to this state. The crystal then relaxed back to that symmetry, or nearly.", "Parallel spins gain 19.6 meV per Co when they are relaxed from bonds that are long and short in turn from ion to ion, which the starting symmetry forbids. The comparison of the orders is with that state, and so holds a change of structure, and perhaps of the orbitals' filling, that the list's differences don't.", "Band gap (PBE+D3): 0.71 eV, direct. That is in the zone of the magnetic cell, which is twice as large as the crystal's primitive cell and folds its bands."]}, "run_times": {"this_calculation": ["PBE+D3 single point, 14 runs (spin-polarised): from 2 s (5 atoms, 196 k-points, light settings) to 21 s (20 atoms, 64 k-points, light settings) on 4 vCPUs, summing to 1.9 min.", "PBE+D3 relaxation (5 atoms, 9×9×9 k-mesh, spin-polarised, 3 steps): 22 s on 4 vCPUs (Intel Xeon).", "PBE+D3 single point, 13 runs: from 3 s (5 atoms, 6×6×6 k-mesh, spin-polarised, light settings) to 50 s (10 atoms, 384 k-points, spin-polarised) on 4 vCPUs, summing to 3.1 min.", "PBE+D3 single point (10 atoms, 384 k-points, spin-polarised): 7 s on 16 vCPUs (AMD EPYC).", "PBE+D3 relaxation, 3 runs (spin-polarised): from 9 s (5 atoms, 9×9×9 k-mesh, 5 steps) to 22 s (5 atoms, 500 k-points, 8 steps) on 4 vCPUs, summing to 42 s.", "PBE+D3 relaxation, 6 runs (spin-polarised): from 7 s (10 atoms, 300 k-points, 2 steps) to 16 s (20 atoms, 64 k-points, 5 steps) on 16 vCPUs, summing to 68 s.", "PBE+D3 single point with band energies (10 atoms, 320 k-points, bands at 102 k-points, spin-polarised): 5 s on 16 vCPUs (AMD EPYC).", "PBE+D3 single point with band energies (10 atoms, 320 k-points, bands at 29 k-points, spin-polarised): 28 s on 4 vCPUs (Intel Xeon).", "s-dftd3, D3 dispersion energies at several volumes (5 atoms): 1 s on 4 vCPUs (Intel Xeon).", "Together these used 48 vCPU-minutes."]}}